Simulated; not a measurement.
{"formula": "C12H14N2O6S", "space_group": "C2/c", "property": "Bader charges", "method": {"name": "r²SCAN+rVV10, with Bader's analysis of the density", "program": "our DFT code", "known_error": "In our tests on over 100 crystals, our DFT code's and VASP's mean charges of an element differed by 0.01 e in the median, and by about 0.3 e at most, in perchlorates, where our DFT code's match a calculation with all the electrons."}, "notes": ["Sites are numbered by element in the order of the structure's list, and are given only where an element's atoms differ by 0.05 e or more.", "A Bader charge is not an oxidation state: in a salt it's usually smaller, and in an alloy it also counts how the atoms share the space.", "Our own script averages the atoms' charges, and gives any maximum of the density on a bond between two like atoms of a non-metal or metalloid to those atoms.", "The remaining notes are on the crystal's structure and ground state.", "In a crystal of molecules, the gap in r²SCAN+rVV10 was typically 35 to 45% narrower than by G₀W₀ in our tests."], "values": {"mean_charges_e": {"C": 0.48, "H": 0.07, "O": -1.24, "N": -1.4, "S": 3.56}, "charges_of_unlike_sites_e": {"C1": 0.34, "C2": -0.02, "C3": 0.01, "C4": 2.17, "C5": 0.39, "C6": -0.02, "H1": 0.08, "H2": 0.13, "H3": 0.04, "H4": 0.06, "H5": 0.01, "H6": 0.07, "H7": 0.08, "O1": -1.34, "O2": -1.15, "O3": -1.23}, "mean_basin_volumes_Å3": {"C": 8.8, "H": 6.2, "O": 15.8, "N": 11.3, "S": 4.5}}, "structure": {"cell": {"a": 14.441, "b": 8.75, "c": 11.002, "beta": 109.99}, "sites": [["C", "8f", 0.0308, 0.0997, 0.3148], ["C", "8f", 0.0305, 0.372, 0.3143], ["C", "8f", 0.0621, 0.2356, 0.3811], ["C", "8f", 0.1105, 0.0908, 0.988], ["C", "8f", 0.1883, 0.2947, 0.1241], ["C", "8f", 0.1946, 0.4655, 0.1162], ["H", "8f", 0.054, 0.4796, 0.3638], ["H", "8f", 0.1088, 0.2344, 0.4815], ["H", "8f", 0.123, 0.4818, 0.6001], ["H", "8f", 0.1551, 0.259, 0.1949], ["H", "8f", 0.2213, 0.5001, 0.0386], ["H", "8f", 0.2456, 0.4924, 0.7081], ["H", "8f", 0.2405, 0.2614, 0.854], ["O", "8f", 0.071, 0.2685, 0.7126], ["O", "8f", 0.1249, 0.2405, 0.9967], ["O", "8f", 0.1412, -0.0016, 0.074], ["N", "8f", 0.0545, 0.0505, 0.8614], ["S", "4e", 0, 0.8139, 0.25]], "relaxed_in": "r²SCAN+rVV10", "starting_structure": "a measured one from the Crystallography Open Database"}, "ground_state": {"method": "r²SCAN+rVV10", "program": "our DFT code", "energy_above_hull_meV_per_atom": 240, "magnetic_order": "none"}, "notes_on_the_results": {"notes": ["The basins leave out 4% of the cell, where the density is under 0.001 electrons per bohr³."]}, "run_times": {"this_property": ["Our DFT code, r²SCAN+rVV10 single point with Bader charges (70 atoms, 75 k-points): 40 s on 16 vCPUs (Intel Xeon)."]}}